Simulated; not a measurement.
{"formula": "K3YIn2O6", "space_group": "C2/m", "property": "refractive index and optical absorption", "method": {"name": "r²SCAN by independent particles, moved to HSE06's gap, without excitons, local fields, phonons or spin–orbit coupling", "program": "dft", "known_error": "In our tests on 54 crystals with direct gaps over 1.2 eV, it missed the refractive index measured below the gap by 3% on average, while Abbe numbers were about a quarter too high, and absorption near the edge was often only half the measured."}, "notes": ["The remaining notes are on the crystal's structure and ground state.", "The gap in r²SCAN is typically 20 to 30% too narrow, by our tests."], "structure": {"cell": {"a": 5.805, "b": 10.055, "c": 6.46, "beta": 107.4}, "sites": [["K", "2a", 0, 0, 0], ["K", "4g", 0, 0.331, 0], ["Y", "2d", 0, 0.5, 0.5], ["In", "4h", 0, 0.1666, 0.5], ["O", "4i", 0.2214, 0, 0.688], ["O", "8j", 0.233, 0.3295, 0.6874]], "relaxed_in": "r²SCAN", "starting_structure": "a calculated one from the Alexandria database"}, "values": {"refractive_index_at_long_wavelengths": 1.85, "electronic_permittivity": 3.41, "refractive_index_at_589_nm": 1.88, "refractive_index_at_589_nm_by_polarisation": {"perpendicular to the ab plane": 1.83, "along a": 1.91, "along b": 1.91}, "birefringence_at_long_wavelengths": 0.07, "birefringence_at_589_nm": 0.077, "abbe_number": 33, "onset_of_direct_absorption_at_1_per_μm_eV": 4.36, "onset_above_band_gap_eV": 0.29, "onset_of_direct_absorption_at_10_per_μm_eV": 4.97, "direct_absorption_at_589_nm_per_μm": 0, "efficiency_of_an_ideal_solar_cell_0.5_μm_thick_by_direct_absorption_percent": 0.0}, "ground_state": {"method": "r²SCAN", "program": "dft", "energy_above_hull_meV_per_atom": 23, "magnetic_order": "none"}, "notes_on_the_results": {"notes": ["Every transition is moved up by 0.89 eV, which makes the least direct gap 4.30 eV, as in HSE06. The band gap in HSE06 is 4.07 eV, and without phonons nothing is absorbed between the two.", "The transition across r²SCAN's least direct gap, at Γ, is weak: its Kane energy 2|p|²/m is 0.03 eV, as a mean over polarisations. That is summed over the 2 transitions within about 0.03 eV of the lowest. The first transition at that point whose mean Kane energy is 1 eV or more lies 0.07 eV higher.", "Some polarisation reaches 1 per μm at 4.34 eV, and at 4.43 eV all of them do, a spread of 0.08 eV. The first polarisation lies along a and the last perpendicular to the ab plane, 88° apart.", "Up to 11 eV, the mean ε₂, smoothed by 0.1 eV, has a peak of 4.6 at 8.3 eV.", "The onsets share the error of HSE06's gap. In our tests on crystals other than halides to which it gave 4 to 6 eV, HSE06 missed 14 measured band gaps by 0.4 eV on average, nearly always too narrow, and 28 edges of absorption by as much, either way."]}, "run_times": {"this_property": ["HSE06 single point with band energies (12 atoms, 30 k-points, bands at 6 k-points): 19 s on 16 vCPUs (Intel Xeon).", "r²SCAN single point with independent-particle optics (12 atoms, 100 k-points, 94 bands, k·p interpolation between the k-points): 59 s on 4 vCPUs (Intel Xeon).", "r²SCAN single point with independent-particle optics (12 atoms, 100 k-points, 1 k-point for the optics, 25 empty bands): 31 s on 4 vCPUs (Intel Xeon).", "Together these used 11 vCPU-minutes."]}}